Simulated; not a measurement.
{"formula": "CaBi2O4", "space_group": "C2/m", "property": "point defect", "of": {"defect": "Cl on O's site", "site": ["O", "4i", 0.368, 0, 0.0434]}, "method": {"name": "r²SCAN supercell at one k-point, searched from several starting structures in PBEsol, relaxed in VASP, given its energies by single points in our DFT code, corrected for its size, and set against HSE06's band edges", "program": "VASP 6.6.1 for the supercells' structures, with our DFT code for their energies, our DFT code for the band edges and the permittivity, and pydefect 0.10.1 for the correction", "known_error": "Twenty donors' levels were 0.15 eV from measured ones on average, but the seven deeper than 0.1 eV were 0.4 off and the worst 1.4; formation energies were 0.5 eV off for Schottky and Frenkel pairs, nearly all in halides, and a like calculation of neutral oxygen vacancies was 0.8 eV off. All those tests but the oxygen vacancies' had VASP's energies for the supercells, and not our DFT code's. The cells weren't relaxed again in our DFT code, which would usually change the energies only slightly. A capture's relaxation and emission peak are more sensitive to that."}, "notes": ["Only the nearest neighbours are listed, so longer bonds may be left out. In such a compound of Bi, HSE06's gap may be too wide as well as too narrow, and the levels' depths err with it. The edges' error also passes into the formation energies of charged states, and of those with a shallow or localised carrier."], "structure": {"cell": {"a": 11.241, "b": 3.519, "c": 6.653, "beta": 112.82}, "sites": [["Ca", "2a", 0, 0, 0], ["Bi", "4i", 0.2131, 0, 0.7294], ["O", "4i", 0.1831, 0, 0.3236], ["O", "4i", 0.368, 0, 0.0434]], "relaxed_in": "r²SCAN", "starting_structure": "a calculated one from the Alexandria database"}, "values": {"host_band_gap_eV": 2.91, "stable_charges": [1, 0], "further_charges_may_be_stable": true, "transition_levels": [{"charges": "+1/0", "above_valence_band_eV": 2.65, "below_conduction_band_eV": 0.26, "kind": "electron localised at the defect"}], "formation_energy_with_fermi_level_at_valence_band_top_eV": {"+1": -0.83, "0": 1.82, "-1": 4.87}, "formation_energy_with_fermi_level_in_mid_gap_eV": 0.62, "growth_for_these_energies": {"favours_the_defect": "most", "chemical_potentials_from_elements_at_0_K_eV": {"Cl": -2.42, "O": -2.14}, "in_equilibrium_with": ["the phases into which the crystal would decompose, in its place", "elemental Bi", "solid Bi₂O₃ from the Materials Project", "solid Ca₄Bi₆O₁₃ from the Materials Project", "solid CaBiO₂Cl from the Materials Project"]}, "unpaired_electrons": {"+1": 0, "0": 1}, "capture_of_a_carrier": {"charge_before": 0, "captures": "hole", "zero_phonon_line_eV": 2.65, "relaxation_energy_eV": 1.29, "mean_phonon_energy_meV": 38, "huang_rhys_factor": 33.6, "classical_barrier_to_nonradiative_capture_eV": 0.36, "emission_peak_if_radiative_eV": 1.37, "emission_width_at_300_K_eV": 0.66}}, "ground_state": {"method": "r²SCAN", "program": "our DFT code", "energy_above_hull_meV_per_atom": 27, "magnetic_order": "none"}, "notes_on_the_results": {"notes": ["Charges from +1 to −1 were calculated, in a supercell of 56 atoms whose images lie 9.7 Å apart. There, at one mean-value k-point, away from Γ, VASP relaxed 13 defect structures with PBEsol, and then, with r²SCAN, the best at each charge that the defect held. A relaxation stops, often at its first step in the second functional, once it is predicted to gain under 4 meV more in the first or 8 meV in the second, and that gain is counted. One that runs out of steps may have up to 50 meV left. The size correction (after Kumagai and Oba) uses a static permittivity of 7 to 43 by axis. Of two sites it is on the one that is lowest at a charge of +1, by 0.25 eV in PBEsol. Its other charges were started only there, and on another site its levels may differ.", "Aligned by the mean electrostatic potential, HSE06's valence-band top lies 0.47 eV below r²SCAN's, and its conduction-band bottom 0.25 eV above r²SCAN's, whose gap is 2.19 eV with the supercell's settings. These values leave out spin–orbit coupling, which narrows the ground state's gap by 0.07 eV. Unless it is said below, a deep level stays put while those edges move, so its depth changes by that edge's shift.", "The formation energies and levels are from single points in our DFT code with r²SCAN, at the same k-point, on the structures that VASP relaxed: the perfect cell's and the defect's at charges of +1, 0 and −1, and also as the trapped electron distorts it. The elements' energies are our DFT code's too, as the chemical potentials are. The structures, the spins, the orbitals that decide which states count and the relaxation that follows a capture are VASP's. So are r²SCAN's own gap and band edges above, and the energy by which the perfect crystal traps a carrier, which therefore compares only roughly with the energies here.", "At the level (+1/0) the electron is localised on a single Bi (one with 3 O neighbours). Its energy is taken from the orbital that it fills, in the distorted cell with that orbital empty, since r²SCAN would spread it out, and moves with the conduction-band bottom from r²SCAN to HSE06. It isn't known whether the defect can turn negative, since no starting structure put a second electron into the first one's distortion.", "At a charge of +1, it has 2 Ca at 2.77 Å, 2 Bi at 2.97 Å and 3 O at 2.99 to 3.28 Å, where O had 3 Bi at 2.14 to 2.70 Å, 2 Ca at 2.39 Å and 1 O at 3.24 Å (of which 1 Bi is now 4.29 Å away), and lies 1.6 Å off the site. At a charge of 0 the defect has the localised electron. 54% of its orbital is on one Bi, with 17% in all on two O nearby. The Bi's 3 bonds to O, of 2.10 to 2.18 Å, lengthen by 0.15 Å. The Bi moves 0.40 Å relative to those neighbours.", "At a charge of −1 it or the atoms near it can rearrange, but the best such structure that was found misses being stable by 0.13 eV where it comes nearest: it has 5 O at 2.94 to 3.51 Å, 2 Ca at 3.02 Å and 5 Bi at 3.03 to 3.52 Å, where O had 3 Bi at 2.14 to 2.70 Å, 2 Ca at 2.39 Å and 1 O at 3.24 Å (of which 1 Bi is now 4.09 Å away), and lies 2.1 Å off the site.", "These energies put the crystal 14 meV per atom above its competing phases of other formulas, which is within the functional's error, so it is taken as level with them, which narrows the chemical potentials' range or fixes them.", "At a charge of 0 the defect can capture a hole from the valence-band top, which frees 2.65 eV. The atoms then move, by 6.8 amu^½ Å in mass-weighted distance, and give 1.29 eV to phonons, so the emission peaks at 1.37 eV. Of that relaxation, 0.37 eV is the correction for the cell's size, mostly for the ions' polarisation beyond it. The motion and its forces are only those within the cell. By the forces that set off that motion, the phonons' mean energy is 38 meV, and so the Huang–Rhys factor is 34. That makes the band 0.52 eV wide at half its height in the cold, and 0.66 eV at 300 K. The two states' parabolas cross 0.36 eV up, which is the classical barrier to capture without light. Any error in HSE06's gap passes into these energies. Stiff modes rule the phonons' mean energy, so the Huang–Rhys factor is a lower bound. The hole is taken from its band's edge, though by this method it first traps itself in this crystal, by 0.43 eV, which would lower the zero-phonon line by as much. In our tests in GaN, this method's emission peaks were 0.15 to 0.9 eV too low.", "Cl₂ and O₂ are taken as no richer than at 1000 K and 1 bar, and all else is at 0 K. With the Fermi level less than 0.83 eV above the valence-band top its energy is below zero, so it would form until it had pushed the Fermi level back.", "The remaining notes are on the crystal's structure and ground state.", "The crystal lies 27 meV per atom above another structure of this formula, one from the Materials Project in space group C2/c.", "Without spin–orbit coupling, a wide gap in r²SCAN of an oxide of Bi is typically within about 10% of the measured edge of absorption."]}, "run_times": {"this_property": ["Our DFT code, r²SCAN single point (7 atoms, 80 k-points): 6 s on 4 vCPUs (AMD EPYC).", "Our DFT code, HSE06 single point with band energies (7 atoms, 80 k-points, bands at 2 k-points): 36 s on 16 vCPUs (AMD EPYC).", "Our DFT code, r²SCAN single point with band energies (7 atoms, 225 k-points, bands at 4 k-points): 9 s on 4 vCPUs (AMD EPYC).", "Our DFT code, r²SCAN DFPT Γ-point phonons, permittivity and Born charges with their ground state (7 atoms, 120 k-points, further k-points of its own for the field's response): 20 s on 16 vCPUs (AMD EPYC).", "pydefect, finite-size charge corrections, 18 runs: 2 to 4 s each on 4 vCPUs, summing to 43 s.", "Our DFT code, r²SCAN single point, 5 runs (56 atoms, 1 k-point): from 23 s (charged cell) to 53 s (spin-polarised) on 4 vCPUs (Intel Xeon), summing to 2.5 min.", "Our DFT code, r²SCAN single point with band energies (7 atoms, 225 k-points, bands at 18 k-points): 19 s on 4 vCPUs (Intel Xeon).", "Its runs, timed or not, include those on the perfect crystal, and any on an element, but not those behind its hull of competing phases."]}}